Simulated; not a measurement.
{"formula": "AgMg2InTe4", "space_group": "I-42m", "property": "point defect", "of": {"defect": "Sm on Ag's site"}, "method": {"name": "HSE06 supercell at one k-point, with the atoms held where r²SCAN+rVV10 left them after a search in PBEsol, and corrected for its size, with the 4f electrons of Sm held in the core, as many as Sm³⁺ has", "program": "VASP 6.6.1, with our DFT code for the band gap and the permittivities, and pydefect 0.10.1 for the correction", "known_error": "This sort of defect wasn't checked systematically, but donors' levels deeper than 0.1 eV were 0.3 eV from measured ones on average, and anion vacancies' 0.5 eV; any level at which the 4f shell of Sm gains or loses an electron is missing, and so is any charge that needs one."}, "notes": ["Charges from +2 to 0 were calculated, in a supercell of 48 atoms whose images lie 12.1 Å apart. There, at one mean-value k-point, away from Γ, VASP relaxed twelve defect structures with PBEsol, and then, with r²SCAN+rVV10, the best at each charge that the defect held. A relaxation stops, often at its first step in the second functional, once it is predicted to gain under 4 meV more in the first or 8 meV in the second, and that gain is counted. One that runs out of steps may have up to 50 meV left. The size correction (after Kumagai and Oba) uses a static permittivity of 8.8 to 9.1 by axis.", "Only the nearest neighbours are listed, so longer bonds may be left out.", "The remaining notes are on the crystal's structure and ground state.", "r²SCAN+rVV10 puts Cu's and Ag's filled d levels too high, so such a compound's gap is typically 0.6 to 1.1 eV too narrow, and can close.", "With spin–orbit coupling a gap in r²SCAN+rVV10 is usually too narrow, so it needn't be nearer the real one than the gap without."], "caution": "Some of these results are doubtful; see the notes after them.", "values": {"host_band_gap_eV": 2.06, "stable_charges": [2, 1, 0], "further_charges_may_be_stable": true, "transition_levels": [{"charges": "+2/+1", "above_valence_band_eV": 1.51, "below_conduction_band_eV": 0.55}, {"charges": "+1/0", "above_valence_band_eV": 2.0, "below_conduction_band_eV": 0.06}]}, "structure": {"cell": {"a": 6.484, "c": 12.718}, "sites": [["Ag", "2a", 0, 0, 0], ["Mg", "4d", 0, 0.5, 0.25], ["In", "2b", 0, 0, 0.5], ["Te", "8i", 0.2496, 0.2496, 0.1259]], "relaxed_in": "r²SCAN+rVV10", "starting_structure": "a calculated one from the Alexandria database"}, "ground_state": {"method": "r²SCAN+rVV10", "program": "our DFT code", "energy_above_hull_meV_per_atom": 9, "magnetic_order": "none"}, "notes_on_the_results": {"notes": ["VASP then ran HSE06 on three of the defect's structures and on the perfect cell, with the atoms held. Those are the states that were stable in r²SCAN or might become so, and the hybrid hasn't tested any other charge. The valence-band top is the perfect cell's highest level, moved by r²SCAN's step from its k-point to the true top, and the gap of 2.1 eV is HSE06's by our DFT code. These values leave out spin–orbit coupling, which narrows the ground state's gap by 0.22 eV.", "As the Fermi level rises through the gap, the defect's charge goes from +2 to +1, then 0. (+2/+1) lies 1.51 eV above the valence-band top and 0.55 eV below the conduction-band bottom. (+1/0) lies 2.00 eV above the valence-band top and 0.06 eV below the conduction-band bottom. No negative state was found to be stable in the gap.", "Counting from the valence-band top, the study from r²SCAN+rVV10's energies, in the same gap, has (+2/+1) at 1.45 eV; (+1/0) at 1.88 eV.", "At a charge of +2, it has 4 Te at 3.02 Å, where Ag had 4 Te at 2.79 Å. At a charge of +1, with one unpaired electron and 51% of the atoms' spin on one Sm, it has 4 Te at 2.99 to 3.02 Å, where Ag had 4 Te at 2.79 Å. At a charge of 0, it has 4 Te at 2.90 to 2.99 Å, where Ag had 4 Te at 2.79 Å, and lies 0.3 Å off the site.", "The 4f electrons of Sm are held in the core, so any band edge, level or trapping that they would bring is left out. No run was made at a negative charge, since the search stops where PBEsol shows no level of the defect's own for more electrons, so such a state isn't ruled out."]}, "run_times": {"this_property": ["Our DFT code, r²SCAN single point, 2 runs (8 atoms): 8 s (32 k-points) and 9 s (147 k-points) on 4 vCPUs.", "Our DFT code, r²SCAN single point with band energies, 3 runs (8 atoms): from 5 s (32 k-points, bands at 3 k-points) to 9 s (32 k-points, bands at 39 k-points) on 4 vCPUs, summing to 22 s.", "Our DFT code, HSE06 single point with band energies (8 atoms, 32 k-points, bands at 1 k-point): 38 s on 16 vCPUs (AMD EPYC).", "Our DFT code, r²SCAN DFPT Γ-point phonons, permittivity and Born charges with their ground state (8 atoms, 75 k-points, 7×7×7 k-mesh for the density and further k-points of its own for the field's response): 67 s on 16 vCPUs (AMD EPYC).", "pydefect, finite-size charge corrections, 13 runs: 2 to 4 s each on 4 vCPUs (AMD EPYC), summing to 30 s.", "Its runs, timed or not, include those on the perfect crystal, and the semilocal search for the defect's structures."]}}